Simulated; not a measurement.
{"material": "HfOsSi", "structure_type": "space group P-62m", "space_group": "P-62m (189)", "method": "Plane-wave PAW DFT, on a perfect, fully ordered crystal. r²SCAN, PBEsol and RPBE each relaxed it at 0 K within its space group, and searched its primitive cell for a lower electronic or magnetic state. Each keeps its own lattice. The main method is r²SCAN, whose lattice and moments any further method takes, with no such search. Spin–orbit coupling is left out unless it's named. The linearised Boltzmann equation was solved with harmonic phonons and their couplings from density-functional perturbation theory. It leaves out thermal expansion, anharmonicity, defects, and scattering by other electrons or by spins. A mean resistivity is that of the mean conductivity. A mean free path is the Fermi surface's ρλ over the resistivity, unless it's weighted by the current.", "lab_check": "This method missed its lab check. At room temperature the main method differed from the measured phonon-limited resistivities of 10 compounds by a factor of 1.6 on average (7 too low). Studies of one compound can differ by 70%. It differed from 16 less certain values, most of which include defects' resistance, by a factor of 1.9 on average (15 too low).", "conventional_cell_by_method": {"r²SCAN": {"a_A": 6.6002, "c_A": 3.7196}, "PBEsol": {"a_A": 6.5756, "c_A": 3.7033}, "RPBE": {"a_A": 6.6642, "c_A": 3.764}}, "primitive_cell_in_r²SCAN": {"vectors_A": [[6.6002, 0.0, 0.0], [-3.3001, 5.7159, 0.0], [0.0, 0.0, 3.7196]], "fractional_sites": [["Hf", 0.4164, 0.0, 0.0], ["Hf", 0.0, 0.4164, 0.0], ["Hf", 0.5836, 0.5836, 0.0], ["Os", 0.7534, 0.0, 0.5], ["Os", 0.0, 0.7534, 0.5], ["Os", 0.2466, 0.2466, 0.5], ["Si", 0.0, 0.0, 0.0], ["Si", 0.3333, 0.6667, 0.5], ["Si", 0.6667, 0.3333, 0.5]]}, "doubts": ["Some of these results are doubtful; see the notes after them."], "no_result_at_295_K": {"r²SCAN": "Its harmonic phonons have imaginary modes, of up to 11i meV, beside which the resistivity has no converged value. With any such modes left out, the bulk's mean came to 51.4 µΩ cm at 295 K, which may be far off.", "PBEsol": "Its harmonic phonons have imaginary modes, of up to 10i meV, beside which the resistivity has no converged value. With any such modes left out, the bulk's mean came to 42.9 µΩ cm at 295 K, which may be far off.", "RPBE": "Its harmonic phonons have imaginary modes, of up to 9.2i meV, beside which the resistivity has no converged value. With any such modes left out, the bulk's mean came to 48.3 µΩ cm at 295 K, which may be far off.", "r²SCAN with spin–orbit coupling": "Its harmonic phonons have imaginary modes, of up to 10i meV, beside which the resistivity has no converged value. With any such modes left out, the bulk's mean came to 54.9 µΩ cm at 295 K, which may be far off."}, "no_result_at_373_K": {"r²SCAN": "Its harmonic phonons have imaginary modes, of up to 11i meV, beside which the resistivity has no converged value. With any such modes left out, the bulk's mean came to 64.4 µΩ cm at 373 K, which may be far off.", "PBEsol": "Its harmonic phonons have imaginary modes, of up to 9.9i meV, beside which the resistivity has no converged value. With any such modes left out, the bulk's mean came to 54.8 µΩ cm at 373 K, which may be far off.", "RPBE": "Its harmonic phonons have imaginary modes, of up to 9i meV, beside which the resistivity has no converged value. With any such modes left out, the bulk's mean came to 61.4 µΩ cm at 373 K, which may be far off.", "r²SCAN with spin–orbit coupling": "Its harmonic phonons have imaginary modes, of up to 10i meV, beside which the resistivity has no converged value. With any such modes left out, the bulk's mean came to 67.3 µΩ cm at 373 K, which may be far off."}, "no_result_at_673_K": {"r²SCAN": "Its harmonic phonons have imaginary modes, of up to 10i meV, beside which the resistivity has no converged value. With any such modes left out, the bulk's mean came to 101 µΩ cm at 673 K, which may be far off.", "PBEsol": "Its harmonic phonons have imaginary modes, of up to 9.3i meV, beside which the resistivity has no converged value. With any such modes left out, the bulk's mean came to 93.9 µΩ cm at 673 K, which may be far off.", "RPBE": "Its harmonic phonons have imaginary modes, of up to 8.4i meV, beside which the resistivity has no converged value. With any such modes left out, the bulk's mean came to 106 µΩ cm at 673 K, which may be far off.", "r²SCAN with spin–orbit coupling": "Its harmonic phonons have imaginary modes, of up to 9.6i meV, beside which the resistivity has no converged value. With any such modes left out, the bulk's mean came to 112 µΩ cm at 673 K, which may be far off."}, "notes_on_the_results": {"doubts": ["In r²SCAN, PBEsol, RPBE and r²SCAN with spin–orbit coupling the program warned that its phonons hadn't converged with their meshes.", "Its lattice has imaginary harmonic phonons at 295 K in r²SCAN, PBEsol, RPBE and r²SCAN with spin–orbit coupling, of up to 11i meV. Whether the real crystal keeps this structure wasn't calculated."]}, "run_times": ["relaxation of the crystal, with no result as it ran out of memory: 348 s on 32 vCPUs (Intel Xeon).", "r²SCAN relaxation of the crystal, with a search for lower electronic states, in the DFT code (9 atoms): 64 s on one H100.", "PBEsol relaxation of the crystal, with a search for lower electronic states, in the DFT code (9 atoms): 167 s on 32 vCPUs (Intel Xeon).", "RPBE relaxation of the crystal, with a search for lower electronic states, in the DFT code (9 atoms): 128 s on 32 vCPUs (AMD EPYC 9755).", "r²SCAN phonons and phonon-limited resistivity, in the DFT code, in which at least one calculation stopped for want of memory: 5,332 s on 32 vCPUs (AMD EPYC).", "r²SCAN phonons and phonon-limited resistivity, in the DFT code, 3 runs (9 atoms): 348 to 1,244 s each on one H100.", "PBEsol phonons and phonon-limited resistivity, in the DFT code, 2 runs (9 atoms): 211 to 264 s each on one H100.", "RPBE phonons and phonon-limited resistivity, in the DFT code, 2 runs (9 atoms): 245 to 251 s each on one H100.", "r²SCAN with spin–orbit coupling phonons and phonon-limited resistivity, in the DFT code, 2 runs (9 atoms): 2,687 to 3,870 s each on one H100."]}